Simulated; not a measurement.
{"material": "amorphous Al₀.₈Zn₀.₂O₁.₄ on monolayer WS₂", "family": "amorphous insulators on monolayer channels", "design": {"channel": "WS2", "host": "Al", "guest": "Zn", "share": 0.2, "nitrogen": 0}, "what": "one cell of amorphous Al₀.₈Zn₀.₂O₁.₄", "formula": "Al44Zn11O77", "method": "Quenched from the melt with the learned potential PET-MAD, which also gave the vibrations, and relaxed with its cell in r²SCAN (our DFT code). The gap with vibrations is from one snapshot, so its difference from the gap at rest is noisy. A gap is at Γ. It passes over one filled level for every 20 anions, and up to as many empty ones that are spread over fewer than ten atoms. Our DFT code is version 0.2.0, and VASP is version 6.6.1, in our patched build r10. PET-MAD gives forces in two ways, as the gradient of its energy and by a quicker direct prediction, which needn't agree with it. This cell was quenched with the gradient, and the glasses in the method's own check against measurements with the direct forces. The optical permittivity is from r²SCAN in VASP.", "check_against_measurements": {"summary": "This method failed its check, against 20 barriers for holes by photoemission on MoS₂ and WS₂ of one or more layers. A change of insulator was 1.31 eV off (root mean square), where 0.5 was allowed and predicting no change gives 1.28. The values were 1.0 eV off, and the worst, one each of TiO₂ and ZnO, 2.5 eV. Three changes of channel on silica were 0.95 eV off, against 0.57. Six conduction edges by internal photoemission were from 0.4 eV too low to 1.4 eV too high. These figures are from before hydrogen was tethered to the anions in the melt. The channel's gap, which the barrier for electrons subtracts, is unchecked, as are the density, the permittivity and the bonds.", "properties": {}}, "caveats": ["By our own rule, a cell is partly crystallised if its cations' strongest Bragg peak is over half a perfect crystal's. Glassy ones have 0.15 to 0.4 of it, and some lie between.", "The hybrid's gaps of these glasses can miss those of real films by about 2 eV either way. Silica's is 9.9 eV against a measured 8.9 (Afanas'ev and Stesmans, 2000)."], "quench_ps": 13.8, "partly_crystallised": false, "density_g_cm3": 3.243, "optical_permittivity_zz": 2.776, "gap_ev": {"r2scan": 3.576, "hse06": 4.742, "dielectric_dependent_pbe0": 6.587, "dielectric_dependent_pbe0_with_vibrations": 6.328}, "cations": {"Al": {"anions_around": 4.318, "median_bond_angstrom": 1.789}, "Zn": {"anions_around": 4.091, "median_bond_angstrom": 2.011}}, "largest_force_left_ev_angstrom": 0.094, "structure_from_learned_potential": {"lattice_angstrom": [[11.809, 0.0, 0.0], [0.0, 11.809, 0.0], [0.0, 0.0, 11.809]], "sites_fractional": [["Al", 0.1443, 0.8131, 0.2424], ["O", 0.8204, 0.5436, 0.331], ["Al", 0.7316, 0.7128, 0.6967], ["O", 0.6158, 0.4193, 0.3283], ["O", 0.1649, 0.4406, 0.8284], ["O", 0.4468, 0.7404, 0.954], ["Al", 0.3308, 0.488, 0.526], ["O", 0.4096, 0.5674, 0.6278], ["O", 0.6156, 0.2576, 0.5393], ["Al", 0.3952, 0.0991, 0.9005], ["Zn", 0.3246, 0.7109, 0.6543], ["O", 0.2541, 0.3366, 0.0427], ["Al", 0.9974, 0.2197, 0.2743], ["Al", 0.448, 0.1834, 0.224], ["Al", 0.5723, 0.1054, 0.5899], ["Al", 0.2372, 0.1203, 0.3979], ["Al", 0.0657, 0.1123, 0.6122], ["O", 0.3115, 0.2839, 0.6977], ["O", 0.2992, 0.9871, 0.3922], ["Zn", 0.5669, 0.7484, 0.051], ["O", 0.6847, 0.6433, 0.0509], ["Al", 0.9062, 0.3478, 0.59], ["Al", 0.4036, 0.3456, 0.0181], ["Al", 0.833, 0.4711, 0.7544], ["Al", 0.6173, 0.9873, 0.1563], ["O", 0.7426, 0.9852, 0.8324], ["O", 0.139, 0.564, 0.9959], ["Al", 0.3385, 0.8496, 0.4205], ["O", 0.8935, 0.1227, 0.336], ["O", 0.5657, 0.4053, 0.7121], ["O", 0.8444, 0.9048, 0.4263], ["Al", 0.5711, 0.5539, 0.6565], ["O", 0.9965, 0.9907, 0.5636], ["O", 0.807, 0.8388, 0.6666], ["O", 0.0321, 0.2646, 0.5735], ["O", 0.4879, 0.0537, 0.1636], ["O", 0.3424, 0.0529, 0.772], ["O", 0.0346, 0.7774, 0.1225], ["O", 0.4194, 0.4673, 0.9365], ["Al", 0.9058, 0.8738, 0.5609], ["Al", 0.9654, 0.9, 0.0773], ["Al", 0.4219, 0.2628, 0.4731], ["Zn", 0.3551, 0.9706, 0.2264], ["O", 0.4378, 0.2396, 0.9182], ["O", 0.5714, 0.9601, 0.6502], ["O", 0.418, 0.827, 0.2995], ["Al", 0.1765, 0.5886, 0.8497], ["Al", 0.9704, 0.2174, 0.0438], ["O", 0.101, 0.1723, 0.3756], ["O", 0.0738, 0.1809, 0.1436], ["O", 0.2926, 0.0654, 0.0034], ["O", 0.2301, 0.8957, 0.1501], ["O", 0.4061, 0.812, 0.5452], ["O", 0.9121, 0.1221, 0.939], ["O", 0.5771, 0.5947, 0.8269], ["Al", 0.7956, 0.0308, 0.9646], ["Al", 0.0185, 0.0376, 0.8629], ["O", 0.615, 0.1569, 0.7297], ["O", 0.1903, 0.4349, 0.5404], ["O", 0.1997, 0.8202, 0.6476], ["O", 0.0056, 0.3504, 0.989], ["Zn", 0.3873, 0.8687, 0.8714], ["O", 0.6655, 0.0721, 0.477], ["Zn", 0.8716, 0.4436, 0.0507], ["O", 0.9749, 0.5326, 0.1602], ["Al", 0.129, 0.3133, 0.448], ["Al", 0.6468, 0.2058, 0.4021], ["Zn", 0.2267, 0.1829, 0.1076], ["O", 0.5656, 0.629, 0.2923], ["Al", 0.7075, 0.9513, 0.4052], ["Zn", 0.1159, 0.8516, 0.5031], ["O", 0.5071, 0.9903, 0.8967], ["O", 0.064, 0.9011, 0.3352], ["Al", 0.5476, 0.8343, 0.5694], ["O", 0.431, 0.1423, 0.5648], ["O", 0.2778, 0.2633, 0.4356], ["O", 0.8136, 0.5022, 0.8967], ["O", 0.801, 0.3296, 0.7048], ["O", 0.7225, 0.427, 0.1171], ["O", 0.904, 0.9819, 0.1821], ["O", 0.8575, 0.8937, 0.9762], ["O", 0.4431, 0.4062, 0.475], ["Zn", 0.7096, 0.5738, 0.2001], ["O", 0.3414, 0.5693, 0.3974], ["Al", 0.6568, 0.2955, 0.6774], ["Al", 0.635, 0.3451, 0.1982], ["Al", 0.1412, 0.4092, 0.9738], ["Al", 0.5527, 0.7753, 0.3003], ["O", 0.0783, 0.6741, 0.7805], ["O", 0.8771, 0.236, 0.155], ["O", 0.6162, 0.5405, 0.5042], ["O", 0.9883, 0.7532, 0.5518], ["O", 0.2219, 0.8595, 0.8871], ["Al", 0.0772, 0.6306, 0.1151], ["Al", 0.7279, 0.4722, 0.4252], ["O", 0.2047, 0.1014, 0.5629], ["Al", 0.4384, 0.6057, 0.8846], ["O", 0.7469, 0.5673, 0.6802], ["O", 0.6118, 0.8401, 0.4299], ["Al", 0.2075, 0.6223, 0.3532], ["O", 0.9578, 0.4716, 0.6665], ["O", 0.3102, 0.6412, 0.8132], ["O", 0.3056, 0.1492, 0.2455], ["Al", 0.6053, 0.0164, 0.7873], ["Al", 0.3124, 0.1379, 0.6586], ["O", 0.49, 0.3084, 0.1433], ["O", 0.6052, 0.8404, 0.1732], ["Al", 0.1229, 0.8189, 0.7742], ["O", 0.0673, 0.9827, 0.9966], ["O", 0.7023, 0.0087, 0.2734], ["Al", 0.8407, 0.8607, 0.824], ["O", 0.5943, 0.7198, 0.6466], ["O", 0.0216, 0.3608, 0.3385], ["O", 0.1856, 0.6642, 0.2116], ["Zn", 0.4294, 0.3531, 0.7883], ["O", 0.9908, 0.8995, 0.7978], ["Al", 0.9408, 0.9794, 0.3303], ["Zn", 0.013, 0.6175, 0.6237], ["O", 0.8145, 0.3678, 0.4798], ["Zn", 0.1682, 0.3627, 0.6887], ["O", 0.0729, 0.5745, 0.3874], ["Al", 0.7973, 0.1179, 0.2112], ["O", 0.5005, 0.2047, 0.3598], ["O", 0.7647, 0.7314, 0.8417], ["Al", 0.9679, 0.5037, 0.3109], ["Al", 0.706, 0.6077, 0.91], ["O", 0.0722, 0.1218, 0.7598], ["O", 0.6925, 0.2229, 0.2621], ["O", 0.7107, 0.0719, 0.0738], ["Al", 0.2083, 0.943, 0.0121], ["O", 0.2161, 0.7686, 0.3936], ["Al", 0.5114, 0.5196, 0.391]]}, "structure_after_r2scan": {"lattice_angstrom": [[12.17, -0.127, -0.336], [-0.127, 11.589, 0.301], [-0.336, 0.301, 11.41]], "sites_fractional": [["Al", 0.141, 0.7974, 0.2514], ["O", 0.8102, 0.5743, 0.3274], ["Al", 0.746, 0.7097, 0.6866], ["O", 0.618, 0.4312, 0.3258], ["O", 0.1683, 0.4338, 0.8332], ["O", 0.4536, 0.7579, 0.8706], ["Al", 0.3355, 0.4604, 0.5819], ["O", 0.442, 0.5384, 0.6754], ["O", 0.6436, 0.2574, 0.5326], ["Al", 0.4171, 0.0847, 0.9287], ["Zn", 0.3017, 0.7055, 0.633], ["O", 0.252, 0.3256, 0.044], ["Al", 0.9984, 0.2219, 0.2733], ["Al", 0.4427, 0.1904, 0.2121], ["Al", 0.5767, 0.0992, 0.589], ["Al", 0.2347, 0.1212, 0.3631], ["Al", 0.0713, 0.1231, 0.6331], ["O", 0.3492, 0.3149, 0.687], ["O", 0.2634, 0.9913, 0.436], ["Zn", 0.5522, 0.7658, 0.0023], ["O", 0.6813, 0.674, 0.0429], ["Al", 0.9179, 0.355, 0.5931], ["Al", 0.3922, 0.3519, 0.0096], ["Al", 0.848, 0.4664, 0.7639], ["Al", 0.603, 0.9956, 0.114], ["O", 0.7443, 0.9717, 0.8383], ["O", 0.1356, 0.5559, 0.0071], ["Al", 0.3304, 0.8621, 0.4283], ["O", 0.8894, 0.1233, 0.3208], ["O", 0.604, 0.3913, 0.7263], ["O", 0.8443, 0.9102, 0.4215], ["Al", 0.5968, 0.5431, 0.6708], ["O", 0.0082, 0.007, 0.5637], ["O", 0.8114, 0.8437, 0.6553], ["O", 0.0208, 0.2582, 0.573], ["O", 0.4868, 0.0775, 0.1345], ["O", 0.3737, 0.0504, 0.7813], ["O", 0.0353, 0.7585, 0.1305], ["O", 0.4205, 0.4722, 0.9219], ["Al", 0.9159, 0.8883, 0.563], ["Al", 0.9725, 0.8876, 0.0864], ["Al", 0.4138, 0.2702, 0.4584], ["Zn", 0.3607, 0.9671, 0.1811], ["O", 0.4299, 0.2356, 0.9269], ["O", 0.569, 0.9526, 0.657], ["O", 0.4154, 0.8745, 0.3129], ["Al", 0.1726, 0.5863, 0.8502], ["Al", 0.9665, 0.2146, 0.0351], ["O", 0.0993, 0.1581, 0.3775], ["O", 0.0699, 0.179, 0.1436], ["O", 0.2962, 0.0381, 0.0055], ["O", 0.2337, 0.8629, 0.1511], ["O", 0.4093, 0.8082, 0.5491], ["O", 0.914, 0.1113, 0.9372], ["O", 0.5925, 0.5838, 0.8306], ["Al", 0.8064, 0.014, 0.9768], ["Al", 0.0179, 0.0301, 0.8721], ["O", 0.6241, 0.1471, 0.732], ["O", 0.1943, 0.4001, 0.5509], ["O", 0.2164, 0.8482, 0.6575], ["O", 0.0039, 0.3489, 0.9781], ["Zn", 0.3369, 0.8684, 0.7955], ["O", 0.6529, 0.0632, 0.466], ["Zn", 0.8666, 0.423, 0.0646], ["O", 0.96, 0.5198, 0.1791], ["Al", 0.1339, 0.2927, 0.4597], ["Al", 0.6398, 0.2037, 0.3931], ["Zn", 0.2123, 0.1626, 0.0862], ["O", 0.503, 0.6409, 0.3121], ["Al", 0.7042, 0.9478, 0.3929], ["Zn", 0.1292, 0.9036, 0.4993], ["O", 0.5399, 0.9961, 0.9369], ["O", 0.055, 0.9011, 0.3171], ["Al", 0.5497, 0.8278, 0.5688], ["O", 0.441, 0.1544, 0.5656], ["O", 0.278, 0.2591, 0.4068], ["O", 0.8185, 0.4961, 0.9069], ["O", 0.8181, 0.323, 0.7026], ["O", 0.712, 0.4455, 0.107], ["O", 0.8929, 0.9783, 0.1631], ["O", 0.8708, 0.8771, 0.976], ["O", 0.4257, 0.4209, 0.4671], ["Zn", 0.7408, 0.5984, 0.1784], ["O", 0.2794, 0.5926, 0.5159], ["Al", 0.6791, 0.2825, 0.6803], ["Al", 0.6242, 0.3645, 0.1901], ["Al", 0.1374, 0.4025, 0.9791], ["Al", 0.5265, 0.7869, 0.2931], ["O", 0.0712, 0.6656, 0.774], ["O", 0.8738, 0.2494, 0.1392], ["O", 0.6255, 0.5284, 0.5119], ["O", 0.0171, 0.7841, 0.5853], ["O", 0.197, 0.8441, 0.8784], ["Al", 0.0703, 0.6079, 0.1317], ["Al", 0.7315, 0.4864, 0.4239], ["O", 0.2067, 0.1552, 0.6032], ["Al", 0.4405, 0.6022, 0.8287], ["O", 0.7642, 0.5629, 0.6767], ["O", 0.6097, 0.8356, 0.4235], ["Al", 0.1749, 0.6207, 0.4087], ["O", 0.9665, 0.4708, 0.6785], ["O", 0.2951, 0.6332, 0.7919], ["O", 0.3079, 0.1282, 0.2301], ["Al", 0.608, 0.006, 0.8017], ["Al", 0.3374, 0.1578, 0.6705], ["O", 0.4814, 0.3261, 0.1414], ["O", 0.5616, 0.8466, 0.1489], ["Al", 0.1006, 0.8139, 0.7465], ["O", 0.074, 0.9745, 0.0103], ["O", 0.6905, 0.0072, 0.2514], ["Al", 0.843, 0.8577, 0.8213], ["O", 0.6097, 0.7096, 0.6388], ["O", 0.0298, 0.3574, 0.3429], ["O", 0.1633, 0.6327, 0.2529], ["Zn", 0.4692, 0.3601, 0.7991], ["O", 0.9849, 0.9042, 0.791], ["Al", 0.934, 0.9783, 0.3148], ["Zn", 0.017, 0.6152, 0.6069], ["O", 0.8517, 0.4073, 0.4613], ["Zn", 0.1743, 0.3374, 0.7071], ["O", 0.0384, 0.5775, 0.4385], ["Al", 0.7823, 0.1312, 0.1982], ["O", 0.4961, 0.2137, 0.3533], ["O", 0.7793, 0.7214, 0.8365], ["Al", 0.9475, 0.4916, 0.343], ["Al", 0.7142, 0.6031, 0.9168], ["O", 0.0807, 0.131, 0.7851], ["O", 0.6868, 0.2346, 0.2529], ["O", 0.7145, 0.0845, 0.0558], ["Al", 0.2045, 0.9148, 0.0067], ["O", 0.2104, 0.775, 0.3996], ["Al", 0.5212, 0.5168, 0.3986]]}, "run_times": ["r²SCAN and HSE06 on the channel in our DFT code, 2 runs (3 to 12 atoms): 22 to 28 s each on 16 vCPUs (AMD EPYC, Intel Xeon).", "melt and quench of the film with PET-MAD, 16 runs (156 atoms): 2,107 to 2,993 s each on 4 vCPUs (AMD EPYC).", "relaxation of the sheet on the film with PET-MAD and D3, 16 runs (192 atoms): 374 to 849 s each on 4 vCPUs (AMD EPYC).", "r²SCAN+rVV10 relaxation of the stack in our DFT code, 16 runs (192 atoms): 47 to 209 s each on 16 vCPUs (AMD EPYC, Intel Xeon).", "melt, quench and vibrations of the glass with PET-MAD, on its energy's gradient, 6 runs (132 atoms): 2,473 to 5,121 s each on 4 vCPUs (AMD EPYC, Intel Xeon).", "r²SCAN relaxation of the glass in our DFT code, 6 runs (132 atoms): 145 to 935 s each on 16 vCPUs (AMD EPYC, Intel Xeon).", "levels of the glass in our DFT code, once with HSE06 and twice with dielectric-dependent PBE0, 6 runs (132 atoms): 199 to 347 s each on 16 vCPUs (AMD EPYC, Intel Xeon)."]}